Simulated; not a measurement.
{"formula": "Sn3GeTe4", "space_group": "R3m", "property": "Raman spectrum", "method": {"name": "harmonic modes at Γ, from force constants by displacements in r²SCAN+rVV10, and Born charges and Raman tensors by perturbation theory in r²SCAN, with Placzek's formula for a powder's areas at 532 nm and 300 K, off resonance", "program": "The DFT code, with our own scripts for the modes, their symmetries and their areas", "known_error": "In our tests on 40 insulators, half of 110 measured Raman lines were met within 1.4%, and nine in ten within 7%."}, "notes": ["Strongest means of largest area. Widths aren't calculated, and a narrow line may stand taller.", "Only a few kinds of bond are examined in naming a mode's motion, so it may also stretch others.", "The values leave out spin–orbit coupling.", "The remaining notes are on the crystal's structure and ground state.", "The ground state's two gaps alone don't show whether spin–orbit coupling has inverted the bands.", "With spin–orbit coupling a gap in r²SCAN+rVV10 is usually too narrow, unless the bands are inverted, so it needn't be nearer the real one than the gap without."], "caution": "Some of these results are doubtful; see the notes after them.", "values": {"lines_allowed_by_symmetry": 12, "strongest_line_cm-1": null, "strongest_line_percent_of_area": null, "strongest_line_efficiency_1e-9_per_cm_per_sr": null, "total_efficiency_1e-9_per_cm_per_sr": null, "lines": [{"frequency_cm-1": 41, "symmetry": "E", "area_percent_of_strongest": null, "kinetic_energy_and_motion": "Sn 71%, Te 29%"}, {"frequency_cm-1": 43, "symmetry": "E", "area_percent_of_strongest": null, "kinetic_energy_and_motion": "Sn 49%, Te 41%"}, {"frequency_cm-1": 47, "symmetry": "A1", "area_percent_of_strongest": null, "kinetic_energy_and_motion": "Te 51%, Sn 39%"}, {"frequency_cm-1": 50, "symmetry": "E", "area_percent_of_strongest": null, "kinetic_energy_and_motion": "Sn 70%, Te 29%"}, {"frequency_cm-1": 60, "symmetry": "A1", "area_percent_of_strongest": null, "kinetic_energy_and_motion": "Sn 58%, Te 32%"}, {"frequency_cm-1": 66, "symmetry": "E", "area_percent_of_strongest": null, "kinetic_energy_and_motion": "Te 73%, Sn 18%"}, {"frequency_cm-1": 81, "symmetry": "A1", "area_percent_of_strongest": null, "kinetic_energy_and_motion": "Te 57%, Sn 42%"}, {"frequency_cm-1": 83, "symmetry": "E", "area_percent_of_strongest": null, "kinetic_energy_and_motion": "Te 71%, Sn 26%"}, {"frequency_cm-1": 91, "symmetry": "A1", "area_percent_of_strongest": null, "kinetic_energy_and_motion": "Te 78%, Sn 22%"}, {"frequency_cm-1": 96, "symmetry": "E", "area_percent_of_strongest": null, "kinetic_energy_and_motion": "Te 70%, Sn 21%"}, {"frequency_cm-1": 105, "symmetry": "E", "area_percent_of_strongest": null, "kinetic_energy_and_motion": "Ge 60%, Te 33%; stretches Ge–Te"}, {"frequency_cm-1": 136, "symmetry": "A1", "area_percent_of_strongest": null, "kinetic_energy_and_motion": "Ge 71%, Te 28%; stretches Ge–Te"}], "optical_modes_by_where_symmetry_allows_them": {"Raman and infrared": "5A1 + 7E", "neither Raman nor infrared": "2A2"}, "mean_electronic_permittivity": null}, "structure": {"cell": {"a": 8.819, "c": 11.111}, "sites": [["Sn", "9b", 0.1669, 0.8331, 0], ["Ge", "3a", 0, 0, 0.6442], ["Te", "3a", 0, 0, 0.1822], ["Te", "9b", 0.1613, 0.8387, 0.518]], "relaxed_in": "r²SCAN+rVV10", "starting_structure": "an ordered model of a disordered alloy, made by putting other elements into a structure from the Materials Project or the Crystallography Open Database and relaxing it with the learned potential PET-OMat"}, "ground_state": {"method": "r²SCAN+rVV10", "program": "dft", "energy_above_hull_meV_per_atom": 19, "magnetic_order": "none"}, "notes_on_the_results": {"notes": ["In r²SCAN+rVV10 the crystal has almost no gap, so any laser would be in resonance.", "In r²SCAN+rVV10 the least direct gap is only 0.24 eV, under our limit of 0.3 eV, below which the response to a field may not be converged.", "In r²SCAN+rVV10 the least direct gap is only 0.24 eV, under our limit of 0.7 eV, below which a response of third order depends strongly on the gap, and may not be converged. So the lines' areas, the permittivity and any longitudinal frequency are unsettled, and nothing that rests on them counts as a value.", "Its lines under 50 cm⁻¹ aren't counted among the strongest, in the shares or in the efficiencies. They lie close to the laser's own line, and their areas go nearly as the inverse square of an unsure frequency. As calculated, and in percent of the strongest line above 50 cm⁻¹, those areas are 9 at 41, 21 at 43 and 15 at 47 cm⁻¹.", "By the unsettled areas, the line of largest area above 50 cm⁻¹, at 66 cm⁻¹ and of symmetry E, has an efficiency of 1902867 × 10⁻⁹ per cm and steradian, and 32% of the area of all the transverse lines above 50 cm⁻¹. Together, they have 5867322 × 10⁻⁹ per cm and steradian.", "The line at 50 cm⁻¹ is 69% as strong as the strongest, so the calculation's error could make them change places.", "With a least direct gap of only 0.24 eV in r²SCAN+rVV10, the Raman strengths are rough, and in our test a gap of 1.2 eV gave ZnO the wrong strongest line. They grow fast as a gap narrows, so any error in the gap shows in them, and a laser of 2.33 eV that is near the real gap, or above it, gives other strengths, by resonance.", "Polar modes are given at their transverse frequencies, with only the Raman area that is scattered within about 15 cm⁻¹ of those. Their longitudinal and oblique waves scatter at other frequencies, up to 142 cm⁻¹, and are left out of the lines, the total and the shares.", "A separate calculation of its harmonic spectrum, by frozen waves, found no imaginary mode at its own wavevectors.", "The remaining notes are on the crystal's structure and ground state.", "In r²SCAN+rVV10, a gap as narrow as this crystal's is often half the real one, or less."]}, "run_times": {"this_property": ["r²SCAN+rVV10 finite-difference Γ-point phonons with their ground state, 2 runs (8 atoms): 59 s (175 k-points) and 4.5 min (686 k-points) on 16 vCPUs (AMD EPYC).", "r²SCAN DFPT permittivity and Born charges with their ground state (8 atoms, 175 k-points, 275-point k-mesh for the density and further k-points of its own for the field's response): 3.4 min on 16 vCPUs (AMD EPYC).", "r²SCAN DFPT Raman tensors and χ⁽²⁾ with their ground state (8 atoms, 4×4×4 k-mesh, 11×11×11 k-mesh for the density and further k-points of its own for the field's response): 43 min on 16 vCPUs (AMD EPYC).", "Together these used 14 vCPU-hours."]}}